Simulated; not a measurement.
{"formula": "Tb2Al3Ge4", "space_group": "Cmce", "property": "phonon-limited electrical resistivity", "method": {"name": "An attempt at harmonic phonons and their coupling to the electrons by linear response in r²SCAN, without spin–orbit coupling, and then at the Boltzmann equation, whose result our own script scales to the converged plasma energy", "program": "our DFT code", "known_error": "In our tests, several metals that have been made had an imaginary phonon in PBEsol, and of the 48 that didn't, three had one in r²SCAN."}, "notes": ["Our DFT code relaxed the crystal again in r²SCAN, where its volume is the same. Linear response gave its harmonic phonons and their coupling to the electrons, on a mesh that stands for a supercell 14 Å wide. The electrons' smearing of 0.4 eV, with which the phonons were calculated, can hide a weak charge-density wave. For the sums over the Fermi surface, the phonons and their coupling were interpolated onto a much denser mesh.", "The 4f moments of Tb, which would scatter the carriers too, are left out.", "The remaining notes are on the crystal's structure and ground state.", "Tb is calculated as trivalent, with its 4f electrons held in the core, so their moment and levels are left out. Its PAW file is pslibrary's, regenerated with an added f projector that was set by agreement with VASP."], "caution": "Some of these results are doubtful; see the notes after them.", "values": {"resistivity_300K_microohm_cm": null}, "structure": {"cell": {"a": 6.022, "b": 14.667, "c": 7.838}, "sites": [["Tb", "8f", 0, 0.1144, 0.419], ["Al", "4a", 0, 0, 0], ["Al", "8e", 0.25, 0.2845, 0.25], ["Ge", "8e", 0.25, 0.4552, 0.25], ["Ge", "8f", 0, 0.1866, 0.0545]], "relaxed_in": "r²SCAN", "starting_structure": "a calculated one from the Materials Project"}, "ground_state": {"method": "r²SCAN", "program": "our DFT code", "energy_above_hull_meV_per_atom": 55, "magnetic_order_without_4f_moments": "none"}, "notes_on_the_results": {"notes": ["No value is given. Its phonons are real at the calculated wavevectors but come out imaginary between them, as they do in a crystal that is nearly unstable, or on a mesh that is too coarse. There were 2 runs, in which the phonons' mesh, the k-points and the Fermi surface's mesh stood for supercells of the following widths. At 12, 35 and 93 Å, some phonons came out imaginary between the calculated wavevectors, and λ was 0.42. At 14, 28 and 112 Å, some phonons came out imaginary between the calculated wavevectors, and λ was 0.44. No larger mesh was tried, by our limits on a calculation's memory and time.", "The run's numbers follow all the same. They may be far off.", "By the Boltzmann equation, phonons give a perfect crystal 48.7 μΩ cm at 300 K, as the inverse of its mean conductivity. It is 28.1 along a, 147 along b and 52.1 along c.", "Carriers, in r²SCAN: a plasma energy of 3.65 eV, 0.22 states per eV per atom at the Fermi level, and a root mean square speed of 0.67 × 10⁶ m/s. The plasma energy is a root mean square over directions. It is 5.20 along a, 1.85 along b and 3.08 along c.", "Scattering: λ = 0.44, and λ_tr = 0.55 with each collision counted by how much it turns the current. Half of λ_tr comes from phonons under 10.9 meV. The lifetime, by Drude's formula, is 7.55 fs.", "In μΩ cm, the resistivity is 1207 λ_tr over the square of the plasma energy in eV, times 0.97 for how fully 300 K excites the phonons, and times 1.00 for the rest: the current favours the states that scatter least, and the bands change within kT of the Fermi level. With only the temperature and the phonons' excitation changed, as in Ziman's formula, it rises by 0.352% per K at 300 K, and falls to 9.39 μΩ cm at 77 K, where that formula errs high. Half of the resistivity at 77 K comes from phonons under 9.0 meV.", "The mean free path, weighted by the current, is 6.00 nm. A square wire 8 nm wide along a, the best of three directions at right angles, would have 37.1 μΩ cm, if its walls scatter every electron diffusely. Wires in other directions may differ: in our two tests on cubic metals, they gave up to 7% more in NiAl, and about twice as much in ReO₃.", "By Drude's formula, the resistivity is scaled from the plasma energy on the Fermi surface's mesh to the converged one. The mean free path isn't scaled, and its change with the mesh isn't given. With an eighth of the points on the mesh for the Fermi surface, the resistivity comes out 1% lower, and the wire's differs by 1%. The full mesh's density of states is within 3% of the converged one. These numbers are from the run at 14, 28 and 112 Å. At q = (0, 1, 0), q = (0.5, 0.5, 0) and q = (0.5, 0.5, 0.5) in the reciprocal axes of the cell that is given, where a distortion would double the primitive cell, the phonons are merely interpolated, so an instability there could be missed. The usual correction of the interpolated phonons, from a finer mesh of k-points, couldn't be had, so they are interpolated plainly, which can put λ a fifth or more off."]}, "run_times": {"this_property": ["Our DFT code, r²SCAN single point (18 atoms, 36 k-points): 19 s on 4 vCPUs (Intel Xeon).", "Our DFT code, r²SCAN single point (18 atoms, 300 k-points): 23 s on 16 vCPUs (Intel Xeon).", "Our DFT code, r²SCAN relaxation (18 atoms, 120 k-points, 2 steps): 17 s on 16 vCPUs (Intel Xeon).", "Our DFT code, r²SCAN DFPT electron–phonon coupling with its ground state, Boltzmann resistivity and Eliashberg equations, 2 runs (18 atoms, 6-point q-mesh, 3,072-point fine k- and q-mesh): 55 min (162 k-points) and 2.4 h (48 k-points) on 60 vCPUs (Intel Xeon).", "Together these used 200 vCPU-hours."]}}